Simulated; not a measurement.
{"formula": "C12H8Cl2FeN4", "space_group": "P2_1/c", "property": "band gap and magnetic moments under pressure", "method": {"name": "r²SCAN+rVV10, from cells of slightly less and more volume with the shape and atoms relaxed, at 0 K", "program": "dft", "known_error": "In our tests of r²SCAN on nine mostly stiff crystals without moments, the gap's dE/d ln V was on average 1.0 eV from the measured one and its dE/dP 7 meV per GPa, though a soft crystal's error per GPa can be many times that, and those tests say nothing of a magnet's slopes."}, "notes": ["Its molecules, chains or layers are only weakly bound to one another, so the modulus, and any slope per GPa, is rough.", "The remaining notes are on the crystal's structure and ground state.", "Without a U, the gap in r²SCAN+rVV10 of a compound with moments on an open d shell can be several times too narrow.", "r²SCAN+rVV10 can choose the wrong magnetic order, or give one to a crystal that really has none."], "caution": "Some of these results are doubtful; see the notes after them.", "structure": {"cell": {"a": 3.539, "b": 13.544, "c": 13.088, "beta": 101.47}, "sites": [["Fe", "2a", 0, 0, 0], ["C", "4e", 0.0255, 0.161, 0.3641], ["C", "4e", 0.0917, 0.2225, 0.0061], ["C", "4e", 0.1283, 0.1814, 0.4709], ["C", "4e", 0.1086, 0.7391, 0.2014], ["C", "4e", 0.1289, 0.6669, 0.6611], ["C", "4e", 0.2807, 0.1085, 0.5459], ["N", "4e", 0.0291, 0.6476, 0.5583], ["N", "4e", 0.4154, 0.0525, 0.6095], ["H", "4e", 0.0504, 0.0871, 0.3348], ["H", "4e", 0.17, 0.2048, 0.0883], ["H", "4e", 0.1983, 0.7268, 0.2844], ["H", "4e", 0.2274, 0.6046, 0.7112], ["Cl", "4e", 0.3976, 0.5428, 0.3737]], "relaxed_in": "r²SCAN+rVV10", "starting_structure": "a measured one from the Crystallography Open Database"}, "values": {"gap_slope_with_pressure_meV_per_GPa": null, "gap_slope_with_log_volume_eV": null, "least_direct_gap_slope_with_log_volume_eV": null, "log_moment_slope_with_log_volume": 0.03, "hydrostatic_bulk_modulus_GPa": 12.5}, "ground_state": {"method": "r²SCAN+rVV10", "program": "dft", "energy_above_hull_meV_per_atom": 283, "band_gap_eV": 0.97, "magnetic_order": "antiferromagnetic"}, "notes_on_the_results": {"notes": ["With 2% less and more volume (steps of 0.02 in ln V), and the shape and atoms relaxed, in the same magnetic order, the pressure changes by +0.27 and −0.23 GPa, which is a bulk modulus of 12.5 GPa. Each 1% of volume changes a by 0.32%, b by 0.02% and c by 1.08%, and the angles too.", "The r²SCAN+rVV10 gap changes by −5 meV when squeezed and by +14 meV when stretched. Those make no single slope. The squeezed side alone gives a dE/d ln V of 0.23 eV and the stretched side 0.71, and neither counts as a result.", "The least direct gap changes by −6 meV when squeezed and by +15 meV when stretched. Those make no single slope. The squeezed side alone gives a dE/d ln V of 0.30 eV and the stretched side 0.74, and neither counts as a result.", "The integral of the spin density's size, which is 0.16 μB per atom, changes by −0.10% when squeezed and by +0.03% when stretched, so d ln m/d ln V is 0.03.", "Its elastic constants didn't settle whether the structure is mechanically stable, and these results are for it with its symmetry kept.", "The remaining notes are on the crystal's structure and ground state.", "Its volume ends 6% smaller than in the measured structure from which it began. The calculation leaves out thermal and zero-point expansion.", "An atom of Fe has a shortest bond of 2.14 Å, against 2.28 in the starting structure."]}, "run_times": {"this_property": ["r²SCAN+rVV10 relaxation in a fixed cell, 9 runs (108 atoms, 45 k-points, spin-polarised): from 3.2 min (4 steps) to 7.2 min (7 steps) on 16 vCPUs (AMD EPYC), summing to 43 min.", "r²SCAN+rVV10 single point with band energies, 3 runs (108 atoms, 45 k-points, bands at 30 k-points, spin-polarised): 1.8 to 2.0 min each on 16 vCPUs (AMD EPYC), summing to 5.6 min.", "Together these used 13 vCPU-hours."]}}